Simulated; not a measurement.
{"formula": "La4B2N5", "space_group": "C2/m", "property": "electric field gradients and quadrupole couplings", "method": {"name": "r²SCAN", "program": "dft", "known_error": "In our tests on 74 crystals, 83 quadrupole couplings of various elements lay typically 10% from the measured ones, and within 25% four times in five, though small ones can be far off."}, "notes": ["The gradients are for atoms at rest. Vzz is the tensor's principal value of largest size. A coupling is the size of eQVzz/h, for the isotope's tabulated quadrupole moment Q (Stone, IAEA, INDC(NDS)-0833, 2021). A site's number counts its element's sites in the structure's order."], "values": {"sites": {"La1": {"Vzz_1e21_V_per_m2": -10.0, "asymmetry": 0.73, "isotope": "139La", "quadrupole_coupling_size_MHz": 50.0, "highest_NQR_line_MHz": 10.1}, "La2": {"Vzz_1e21_V_per_m2": 7.57, "asymmetry": 0.12, "isotope": "139La", "quadrupole_coupling_size_MHz": 37.7, "highest_NQR_line_MHz": 8.07}, "B": {"Vzz_1e21_V_per_m2": 2.17, "asymmetry": 0.08, "Vzz_axis": "along b", "isotope": "11B", "quadrupole_coupling_size_MHz": 2.13, "highest_NQR_line_MHz": 1.07}, "N1": {"Vzz_1e21_V_per_m2": -0.97, "asymmetry": 0.08, "isotope": "14N", "quadrupole_coupling_size_MHz": 0.48, "highest_NQR_line_MHz": 0.37}, "N2": {"Vzz_1e21_V_per_m2": 2.18, "asymmetry": 0.48, "isotope": "14N", "quadrupole_coupling_size_MHz": 1.08, "highest_NQR_line_MHz": 0.937}, "N3": {"Vzz_1e21_V_per_m2": 1.9, "asymmetry": 0.52, "isotope": "14N", "quadrupole_coupling_size_MHz": 0.94, "highest_NQR_line_MHz": 0.827}}}, "structure": {"cell": {"a": 12.646, "b": 3.681, "c": 9.173, "beta": 129.52}, "sites": [["La", "4i", 0.0765, 0, 0.3435], ["La", "4i", 0.3121, 0, 0.8857], ["B", "4i", 0.4115, 0, 0.3901], ["N", "2a", 0, 0, 0], ["N", "4i", 0.2998, 0, 0.4003], ["N", "4i", 0.3829, 0, 0.2063]], "relaxed_in": "r²SCAN", "starting_structure": "a calculated one from the Materials Project"}, "ground_state": {"method": "r²SCAN", "program": "dft", "energy_above_hull_meV_per_atom": 0, "magnetic_order": "none"}, "notes_on_the_results": {"notes": ["By Löwdin's projections, B's p orbital along the axis of Vzz holds 0.67 electrons, and the two across it 0.80 each on average. These counts move charge from anions to cations, so they compare only between sites with like neighbours, and to about 0.03 electron. In our tests an imbalance of under 0.2 electron followed the gradient poorly.", "At La1, La2, N1, N2 and N3, a coarser mesh of k-points may change the gradient by up to a quarter, or by 0.04 × 10²¹ V/m² where it is small."]}, "run_times": {"this_property": ["r²SCAN single point with electric field gradients, 2 runs (11 atoms): 9 s (540 k-points) and 14 s (1,120 k-points) on 16 vCPUs (AMD EPYC).", "r²SCAN single point (11 atoms, 540 k-points): 13 s on 16 vCPUs (AMD EPYC).", "Together these used 9.6 vCPU-minutes."]}}